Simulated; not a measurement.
{"formula": "BaZr2F10", "space_group": "C2/c", "property": "refractive index and optical absorption", "method": {"name": "r²SCAN by independent particles, moved to HSE06's gap, without excitons, local fields, phonons or spin–orbit coupling", "program": "dft", "known_error": "In our tests on 54 crystals with direct gaps over 1.2 eV, it missed the refractive index measured below the gap by 3% on average, while Abbe numbers were about a quarter too high, and absorption near the edge was often only half the measured."}, "notes": ["The onsets rest on HSE06's gap, which is too narrow in such halides, and leave out excitons, which lower a real edge and so take back part of that error. In our tests on five, that gap lay from 1.5 eV under the measured edge of absorption to 0.3 above it.", "The remaining notes are on the crystal's structure and ground state.", "The gap of a halide in r²SCAN is typically 25 to 35% too narrow, by our tests."], "values": {"refractive_index_at_long_wavelengths": 1.52, "electronic_permittivity": 2.3, "refractive_index_at_589_nm": 1.53, "refractive_index_at_589_nm_by_polarisation": {"at 8° from a": 1.51, "along b": 1.53, "nearly perpendicular to the ab plane": 1.53}, "birefringence_at_long_wavelengths": 0.019, "birefringence_at_589_nm": 0.02, "abbe_number": 81, "onset_of_direct_absorption_at_1_per_μm_eV": 8.55, "onset_above_band_gap_eV": 0.25, "onset_of_direct_absorption_at_10_per_μm_eV": 9.03, "direct_absorption_at_589_nm_per_μm": 0, "efficiency_of_an_ideal_solar_cell_0.5_μm_thick_by_direct_absorption_percent": 0.0}, "structure": {"cell": {"a": 6.074, "b": 15.644, "c": 8.779, "beta": 106.65}, "sites": [["Ba", "4e", 0, 0.0699, 0.25], ["Zr", "8f", 0.1874, 0.3447, 0.0972], ["F", "4e", 0, 0.2988, 0.25], ["F", "4e", 0, 0.7987, 0.25], ["F", "8f", 0.1121, 0.3602, 0.5636], ["F", "8f", 0.1487, 0.2068, 0.0701], ["F", "8f", 0.194, 0.0552, 1.0001], ["F", "8f", 0.2412, 0.4328, 0.2663]], "relaxed_in": "r²SCAN", "starting_structure": "a measured one from the Crystallography Open Database"}, "ground_state": {"method": "r²SCAN", "program": "dft", "energy_above_hull_meV_per_atom": 14, "magnetic_order": "none"}, "notes_on_the_results": {"notes": ["Every transition is moved up by 1.51 eV, which makes the least direct gap 8.31 eV, as in HSE06. That is also its band gap, to within 0.02 eV.", "The transition across r²SCAN's least direct gap, at Γ, is forbidden or nearly so: its Kane energy 2|p|²/m is under 0.01 eV. The first transition at that point whose mean Kane energy is 1 eV or more lies 1.39 eV higher.", "Some polarisation reaches 1 per μm at 8.49 eV, and at 8.66 eV all of them do, a spread of 0.16 eV. The first polarisation lies at 30° from a and the last at 47° from c, 90° apart.", "Up to 15 eV, the mean ε₂, smoothed, has peaks of 2.4 at 9.9 eV and 3.8 at 12.6 eV."]}, "run_times": {"this_property": ["HSE06 single point with band energies (26 atoms, 12 k-points, bands at 2 k-points): 17 s on 16 vCPUs (AMD EPYC).", "r²SCAN single point with independent-particle optics, 2 runs (26 atoms, 45 k-points): 25 s (1 k-point for the optics, 92 empty bands) and 8.5 min (125 empty bands) on 4 vCPUs (AMD EPYC).", "Together these used 40 vCPU-minutes."]}}